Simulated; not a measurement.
{"subject": "Diffusion of one Mo adatom on Ru(0001) with Co in a quarter of its top layer", "series": ["Adatoms on Ru(0001) with Co in a quarter of its top layer, in which the adatom changes", "Mo adatoms on Ru(0001), with a solute in a quarter of its top layer, in which the solute changes"], "substrate": "The cell has Co₄Ru₆₀ and one adatom, in 10.76 × 10.76 Å at 60°, and is 21.9 Å high. It was cut from the hcp crystal (a = 2.691 Å in PBEsol, and r²SCAN+rVV10's c/a of 1.577), with close-packed rows along x, and its lowest 32 atoms are held. The added element's arrangement is a chosen model, p(2×2), and wasn't compared with others, such as mixed, clustered or misfitted ones. In PBEsol the slab's moments of over 0.3 μB are all parallel. The clean slab was relaxed in each semilocal method, also from one random shake, which found nothing lower by over 0.02 eV. No other reconstruction was tried, whatever the real face does.", "method": {"PBEsol": "Plane-wave PAW in the DFT code, with a cutoff of 420 eV (the middle of a smooth one), 3 × 3 k-points centred on Γ, Gaussian smearing of 0.15 eV extrapolated to zero, and a dipole correction. Spin is collinear, with a free moment. Each site and saddle is converged to 0.03 eV/Å on DFT's own forces, and each saddle's DFT curvature along its path is negative or nearly zero, unless a doubt says otherwise. Forces had an SCF tolerance of 1e-6 eV an atom, which is looser than the default. Each energy had the default, and the program's search for lower electronic states. In a magnetic slab that search keeps the order of the slab's moments.", "r²SCAN+rVV10": "Converged in the same way at its own lattice constant (+0.2%), with a cutoff of 510 eV. Its points began at PBEsol's, and it had no search of its own for other sites or paths.", "RPBE": "Converged in the same way at its own lattice constant (+1.6%), with a cutoff of 420 eV. Its points began at PBEsol's, and it had no search of its own for other sites or paths.", "search": "The learned potential PET-OMat-S v1.0.0, corrected to this case's 16 PBEsol points, proposed the structures. From 9 unlike places it found 4 sites and traced 3 paths between sites, and 5 exchanges with one surface atom, of which DFT followed the lowest if it came within about 0.6 eV of the hops. Every energy here is DFT's, but which sites a saddle joins, and the stability of each point in other directions, rest on that corrected potential. An exchange that DFT didn't follow can still end far below the adatom's lowest site.", "left_out": "The energies have no zero-point or thermal part, and no spin–orbit coupling. The cell is neutral, and the surface has no defects but those named."}, "known_errors": ["No measurement on a strained, capped, alloyed or partly covered metal was compared. Against 87 measured barriers on flat faces, mostly of metals, r²SCAN+rVV10's median error is 26% (0.08 eV), more often too high than too low, which misses our mark of 20%. Between cases that share an adatom or a substrate and differ by over 0.1 eV, it has the right order in 169 of 186 pairs, with a mean error of 47% of the mean difference. The measurements have errors too, and those of different laboratories sometimes differ severalfold. On the 67 that all three have, the median errors are 25% in r²SCAN+rVV10, 26% in PBEsol and 19% in RPBE.", "Against 26 measured adsorption energies of metal atoms, nearly all on metals, r²SCAN+rVV10's median error is 26% (0.53 eV; always guessing the measured median gives 15%), and it binds too strongly in 21. That misses our mark of 10%.", "A harder search from other starts, begun on another potential, was made for 24 random cases of this sort. It changed none of 31 barriers by over 0.03 eV, and 2 more had a value in only one of the searches. Rearranged structures are only met by chance, and it met one over 0.1 eV below the usual search's lowest in 1 of those cases. In one its lowest site was 1.6 eV (20%) higher.", "In 15 random cases on flat metals, two more layers with a finer k-mesh and more vacuum changed barriers by a mean of 0.01 eV (2% of their mean size) and at most 0.03 eV, and adsorption energies by a mean of 0.04 eV (1% or less of their mean size) and at most 0.14 eV. In 1 case the larger cell gave no barrier. In one more the two cells' lowest sites were unlike structures, 2.8 eV apart.", "In 11 random cases on flat metals, a wider cell changed barriers by a mean of 0.01 eV (3% of their mean size) and at most 0.07 eV, and adsorption energies by a mean of 0.04 eV (1% of their mean size) and at most 0.11 eV. In one more the two cells' lowest sites were unlike structures, 1.1 eV apart."], "meanings": "An adsorption energy is from the clean slab and the free atom, and is negative where the atom binds. A barrier for hopping is the highest saddle on the lowest route that was found from the adatom's lowest site to a copy of it, less that site's energy. A structure counts as rearranged, and not as a site, if an atom of the slab has left its place, or if the adatom lies over 2 Å below where it would touch the slab from above (by covalent radii).", "doubts": ["Some of these results are doubtful; see the notes after them."], "energies_eV": {"barrier for hopping, in the easiest direction": {"PBEsol": 0.621, "r²SCAN+rVV10": 0.689, "RPBE": 0.626}, "adsorption energy": {"PBEsol": -6.102, "r²SCAN+rVV10": -5.08, "RPBE": -4.817}}, "agreement_between_methods": ["The barrier for hopping spans 0.068 eV among these 3 methods, or 11% of their mean size.", "The adsorption energy spans 1.285 eV among these 3 methods, or 24% of their mean size.", "They agree on the sign of each energy that more than one of them gives."], "rates_per_second": {"about": "At 25, 100, 250 and 400 °C, for crossing one copy of that saddle from the site that its barrier counts from, by transition-state theory with no tunnelling or recrossing. Every method takes PBEsol's prefactors, which treat the adatom alone, on a held slab, as a quantum harmonic oscillator. The prefactors haven't been checked against measurements, and an error of 0.1 eV in a barrier changes a rate 49-fold at 25 °C and 5.6-fold at 400 °C.", "hopping, in the easiest direction": {"prefactor": "3.0e12, 2.9e12, 2.9e12, 2.9e12 (from vibrations of 3.6, 3.6 and 7.5 THz at the site, and 4.6 and 7.2 THz across the saddle)", "PBEsol": "9.4e1, 1.2e4, 3.1e6, 6.6e7", "r²SCAN+rVV10": "6.7e0, 1.5e3, 6.8e5, 2.0e7", "RPBE": "7.7e1, 1.0e4, 2.7e6, 6.0e7", "fastest_over_slowest": "14, 8.3, 4.5, 3.2"}}, "routes_in_PBEsol": {"barrier for hopping, in the easiest direction": "Routes of this height span the whole plane. On the corrected potential one of them has 4 moves, of 1.8, 1.4, 1.4 and 1.8 Å, and advances by (2.7, 4.7) Å."}, "sites_and_saddles_in_PBEsol": {"lowest site": {"place": "an hcp hollow (above an atom of the second layer)", "nearest_neighbours_A": "3 Ru at 2.33", "height_over_the_clean_slab's_outermost_atom_A": 1.69, "most_displaced_atom_of_the_slab": "Ru, by 0.13 Å", "adatom's_Bader_charge_e": 0.46, "adatom's_Hirshfeld_moment_muB_along_the_top_layer's": 0.02, "change_in_the_work_function_eV": -0.6, "atoms_around_the_adatom_A": "Mo 0.00 0.00 0.00; Ru 1.45 -0.84 -1.62; Ru -1.45 -0.84 -1.62; Ru 0.00 1.68 -1.62; Co 0.00 -3.13 -1.73; Co 2.71 1.56 -1.73; Co -2.71 1.56 -1.73; Ru 0.00 0.00 -3.75"}, "saddle of the hop": {"energy_over_the_lowest_site_eV": 0.621, "place": "0.3 Å from a bridge", "nearest_neighbours_A": "2 Ru at 2.24", "height_over_the_clean_slab's_outermost_atom_A": 1.68, "most_displaced_atom_of_the_slab": "Ru, by 0.18 Å", "adatom's_Bader_charge_e": 0.43, "adatom's_Hirshfeld_moment_muB_along_the_top_layer's": 0.02, "change_in_the_work_function_eV": -0.6, "adatom's_rough_share_of_the_motion_along_the_path": 0.91, "atoms_around_the_adatom_A": "Mo 0.00 0.00 0.00; Ru 0.53 -1.45 -1.62; Ru -0.99 1.18 -1.62; Co 1.77 1.02 -1.63; Ru -2.27 -1.31 -1.62; Ru 3.15 -1.31 -1.67; Ru 0.44 3.39 -1.67; Ru -0.90 -0.52 -3.74; Co -3.62 1.04 -1.73; Co -0.91 -3.66 -1.73; Ru 1.77 -0.52 -3.72; Ru 0.44 1.79 -3.72"}, "other site 1": {"energy_over_the_lowest_site_eV": 0.012, "place": "0.2 Å from an hcp hollow (above an atom of the second layer)", "nearest_neighbours_A": "1 Co at 2.23, 2 Ru at 2.32", "height_over_the_clean_slab's_outermost_atom_A": 1.56, "most_displaced_atom_of_the_slab": "Co, by 0.20 Å", "adatom's_Bader_charge_e": 0.47, "adatom's_Hirshfeld_moment_muB_along_the_top_layer's": -0.01, "change_in_the_work_function_eV": -0.56, "atoms_around_the_adatom_A": "Mo 0.00 0.00 0.00; Co 0.00 1.57 -1.58; Ru 1.45 -1.03 -1.48; Ru -1.46 -1.03 -1.48; Ru 2.67 1.40 -1.53; Ru -2.67 1.40 -1.53; Ru 0.00 -0.17 -3.59; Ru 0.00 -3.30 -1.54"}}, "clean_surface": {"work_function_eV": {"PBEsol": 5.07, "r²SCAN+rVV10": 4.99, "RPBE": 4.72}, "top_layer's_d_band_centre_from_the_Fermi_level_eV": {"PBEsol": {"Co": -1.23, "Ru": -1.48}}, "largest_Hirshfeld_moment_of_an_atom_muB": {"PBEsol": 1.03, "r²SCAN+rVV10": 1.84, "RPBE": 1.43}}, "free_atom": {"moment_muB": {"PBEsol": 6.0, "r²SCAN+rVV10": 6.0, "RPBE": 6.0}}, "notes_on_the_results": {"doubts": ["For the other site 1, the program warned in r²SCAN+rVV10 that a lower magnetic order may exist."]}, "run_times": ["r²SCAN+rVV10 relaxation of a bulk metal in the DFT code (2 atoms): 12 s on 8 vCPUs (AMD EPYC).", "r²SCAN+rVV10 relaxation of a clean slab (64 atoms): 641 s on 16 vCPUs (AMD EPYC).", "PBEsol relaxation of a bulk metal in the DFT code (2 atoms): 8 s on 8 vCPUs (AMD EPYC).", "PBEsol relaxation of a clean slab, 2 runs (64 atoms): 39 to 568 s each on 16 vCPUs (AMD EPYC).", "search for sites and paths on the learned potential PET-OMat-S v1.0.0 (65 atoms): 178 s on 8 vCPUs (AMD EPYC).", "PBEsol single points that steer the search in the DFT code, 4 runs (65 atoms): 257 to 483 s each on 16 vCPUs (AMD EPYC, Intel Xeon).", "search for sites and paths on the learned potential PET-OMat-S v1.0.0, corrected to the DFT points so far, 3 runs (65 atoms): 78 to 131 s each on 8 vCPUs (AMD EPYC, Intel Xeon).", "PBEsol points that settle a minimum, and its search for lower states, in the DFT code, 2 runs (65 atoms): 1,119 to 1,333 s each on 16 vCPUs (Intel Xeon).", "PBEsol points that settle a saddle, and its search for lower states, in the DFT code, 2 runs (65 atoms): 1,038 to 4,277 s each on 16 vCPUs (AMD EPYC, Intel Xeon).", "PBEsol single point of a clean slab, with the search for lower states, in the DFT code (64 atoms): 400 s on 16 vCPUs (AMD EPYC).", "PBEsol states of a free atom in the DFT code (1 atoms): 10 s on 8 vCPUs (AMD EPYC).", "PBEsol single points for the adatom's vibrations in the DFT code, 2 runs (65 atoms): 249 to 281 s each on 16 vCPUs (AMD EPYC).", "r²SCAN+rVV10 single point of a clean slab, with the search for lower states, in the DFT code (64 atoms): 580 s on 16 vCPUs (AMD EPYC).", "r²SCAN+rVV10 states of a free atom in the DFT code (1 atoms): 32 s on 8 vCPUs (AMD EPYC).", "r²SCAN+rVV10 points that settle a saddle, and its search for lower states, in the DFT code (65 atoms): 3,107 s on 16 vCPUs (Intel Xeon).", "r²SCAN+rVV10 points that settle a minimum, and its search for lower states, in the DFT code, 2 runs (65 atoms): 713 to 720 s each on 16 vCPUs (AMD EPYC).", "RPBE relaxation of a bulk metal in the DFT code (2 atoms): 8 s on 8 vCPUs (AMD EPYC).", "RPBE relaxation of a clean slab, 2 runs (64 atoms): 37 to 558 s each on 16 vCPUs (AMD EPYC).", "RPBE single point of a clean slab, with the search for lower states, in the DFT code (64 atoms): 478 s on 16 vCPUs (AMD EPYC).", "RPBE states of a free atom in the DFT code (1 atoms): 9 s on 8 vCPUs (AMD EPYC).", "RPBE points that settle a saddle, and its search for lower states, in the DFT code (65 atoms): 2,166 s on 16 vCPUs (Intel Xeon).", "RPBE points that settle a minimum, and its search for lower states, in the DFT code, 2 runs (65 atoms): 1,828 to 3,662 s each on 16 vCPUs (Intel Xeon)."]}